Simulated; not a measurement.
{"formula": "Hf0.25Y0.75IrGe", "space_group": "Pnma", "property": "random alloy", "of": {"alloy": "Hf1-xYxIrGe", "x": 0.75}, "method": {"name": "r²SCAN on a special quasirandom cell of 60 atoms, at 0 K and without the entropy of mixing", "program": "The DFT code, and icet 4.0 for the arrangement", "known_error": "We have no test on such alloys, and in our tests on eight alloys of two metals, the mixing energy missed the measured or fitted one by 17 meV per atom on average, and by 48 in Cu–Au."}, "structure": {"cell": {"a": 6.761, "b": 4.21, "c": 7.627}, "sites": [[{"Hf": 0.25, "Y": 0.75}, "4c", 0.0097, 0.25, 0.1923], ["Ir", "4c", 0.161, 0.25, 0.5681], ["Ge", "4c", 0.2881, 0.25, 0.8887]], "relaxed_in": "r²SCAN", "starting_structure": "one between the relaxed HfIrGe and YIrGe, both begun in the structure of HfIrGe, which is a calculated one from the Materials Project"}, "values": {"mixing_energy_meV_per_atom": 13.8, "interaction_parameter_eV_per_shared_site": 0.22, "formation_energy_eV_per_atom": -0.972, "density_g_per_cm3": 11.51, "volume_Å3_per_atom": 18.09, "volume_above_vegards_law_percent": 0.0}, "ground_state": {"method": "r²SCAN", "program": "dft", "energy_above_hull_meV_per_atom": 14}, "notes_on_the_results": {"notes": ["The mixing energy takes the end members on the cell's own k-points, and would be 13.6 meV per atom with them on their usual meshes. In our tests on small cells of metals, the k-points left errors of up to 4 meV per atom in the mixing energy.", "Neither end member was found to have moments, and the cell was calculated without spin. Another cell, which was started with parallel spins on Hf, gave a mixing energy of 13.8 meV per atom, at x = 0.75.", "The structure is the supercell's average, in HfIrGe's symmetry, and the atoms lie up to 0.21 Å from its sites. A learned potential took the relaxation's first steps, and DFT finished it.", "The formation energy is relative to hcp Hf, hcp Y (ferromagnetic in r²SCAN, unlike the real metal; the moments lower that metal by about 40 meV per Y atom), fcc Ir and diamond Ge."]}, "run_times": {"this_property": ["r²SCAN single point, 9 runs (12 atoms): from 12 s (192 k-points, light settings) to 38 s (168 k-points, spin-polarised, light settings) on 4 vCPUs (AMD EPYC), summing to 3.6 min.", "r²SCAN single point, 3 runs (spin-polarised, light settings): from 13 s (12 atoms, 168 k-points) to 35 s (24 atoms, 96 k-points) on 16 vCPUs (AMD EPYC), summing to 78 s.", "r²SCAN relaxation (12 atoms, 200 k-points, 7 steps): 13 s on 16 vCPUs (AMD EPYC).", "r²SCAN single point with band energies (12 atoms, 224 k-points, bands at 204 k-points): 18 s on 16 vCPUs (AMD EPYC).", "r²SCAN single point with density of states (12 atoms, 108 k-points, 864-point k-mesh for the density of states): 11 s on 16 vCPUs (AMD EPYC).", "r²SCAN+SOC single point with density of states (12 atoms, 108 k-points, 864-point k-mesh for the density of states): 38 s on 16 vCPUs (AMD EPYC).", "The learned potential PET-MAD, first guess at the structure, which DFT may not use (12 atoms): 10 s on 4 vCPUs (Intel Xeon).", "r²SCAN single point, 5 runs (12 atoms): from 10 s (144 k-points, light settings) to 24 s (144 k-points, spin-polarised, light settings) on 4 vCPUs (AMD EPYC), summing to 92 s.", "r²SCAN single point, 5 runs: from 10 s (12 atoms, 400 k-points) to 5.7 min (60 atoms, 96 k-points) on 16 vCPUs (AMD EPYC), summing to 11 min.", "r²SCAN relaxation, 4 runs: from 15 s (12 atoms, 168 k-points, 5 steps) to 9.0 min (60 atoms, 48 k-points, spin-polarised, 4 steps) on 16 vCPUs (AMD EPYC), summing to 24 min.", "r²SCAN relaxation (12 atoms, 72 k-points, 5 steps): 21 s on 4 vCPUs (AMD EPYC).", "r²SCAN single point with band energies (12 atoms, 224 k-points, bands at 198 k-points): 16 s on 16 vCPUs (AMD EPYC).", "The learned potential PET-OMat, relaxations of the shaken end members, with the choice of their supercell (60 atoms): 16 s on 4 vCPUs (Intel Xeon).", "icet and the learned potential PET-OMat, search for a special quasirandom structure, and its relaxation to start DFT from (60 atoms): 21 s on 4 vCPUs (Intel Xeon).", "r²SCAN relaxation, unconverged (60 atoms, 48 k-points, spin-polarised, 6 steps): 2.2 h on 16 vCPUs (AMD EPYC).", "Together these used 46 vCPU-hours.", "Of these, the runs added for a random alloy's supercell (methods run: r²SCAN, a learned potential) used 46 vCPU-hours.", "A calculation may also rest on runs that weren't added for it.", "Its runs, timed or not, include those on its pure end members."]}}